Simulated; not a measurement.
{"formula": "Zr6CoAu2", "space_group": "P-62m", "property": "plasma frequency and Fermi velocity", "method": {"name": "r²SCAN", "program": "The DFT code and BoltzTraP2 26.3.1", "known_error": "In our tests on 28 metals, its plasma frequencies missed the measured ones by 13% in the median and were mostly too high, most of all in the magnets Fe and FeSn, at 1.7 and 2.6 times the measured."}, "notes": ["BoltzTraP2 interpolated the bands from 266 irreducible k-points. The sums over the Fermi surface are at 300 K, without spin–orbit coupling. The plasma frequency is Drude's, unscreened. All electrons are taken to have one mean free path λ, which isn't calculated. Correlations that make electrons heavier are left out.", "The remaining notes are on the crystal's structure and ground state.", "r²SCAN puts the magnetic metals Cr, Fe and Co too low in energy beside many of their compounds, so one that has been made can seem unstable, most of all where that element is among its competing phases."], "values": {"plasma_frequency_eV": 3.12, "rms_fermi_velocity_1e5_m_per_s": 2.32, "resistivity_times_mean_free_path_1e-16_ohm_m2": 13.0, "lowest_plasma_frequency_eV": 2.36, "highest_plasma_frequency_eV": 4.24, "resistivity_times_mean_free_path_along_best_axis_1e-16_ohm_m2": 7.35, "resistivity_times_mean_free_path_along_worst_axis_1e-16_ohm_m2": 21.1}, "structure": {"cell": {"a": 7.88, "c": 3.382}, "sites": [["Zr", "3f", 0.4015, 0, 0], ["Zr", "3g", 0.7599, 0, 0.5], ["Co", "1a", 0, 0, 0], ["Au", "2d", "1/3", "2/3", 0.5]], "relaxed_in": "r²SCAN", "starting_structure": "a calculated one from the Alexandria database"}, "ground_state": {"method": "r²SCAN", "program": "dft", "energy_above_hull_meV_per_atom": 49, "magnetic_order": "none"}, "notes_on_the_results": {"notes": ["The plasma frequency is 2.36 eV in the ab plane and 4.24 along c, with a root mean square of 3.12. On their own k-mesh, these sums have 1.40 states per eV and atom at the Fermi level.", "The resistivity times λ is 21.1 × 10⁻¹⁶ Ω m² in the ab plane and 7.35 along c, with a harmonic mean of 13.0."]}, "run_times": {"this_property": ["r²SCAN single point with band energies (9 atoms, 300 k-points, bands at 56 k-points): 22 s on 4 vCPUs (AMD EPYC).", "r²SCAN single point with band energies, 4 runs (9 atoms, 300 k-points): from 15 s (bands at 120 k-points) to 23 s (bands at 320 k-points) on 16 vCPUs (AMD EPYC), summing to 75 s.", "BoltzTraP2, band interpolation and Boltzmann transport, 3 runs (9 atoms, 9 bands): from 2 s (56 irreducible k-points) to 4 s (266 irreducible k-points) on 4 vCPUs (AMD EPYC), summing to 9 s.", "Together these used 22 vCPU-minutes."]}}